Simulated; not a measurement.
{"formula": "Au14InAl", "space_group": "Amm2", "property": "Bader charges", "method": {"name": "r²SCAN, with Bader's analysis of the density", "program": "our DFT code", "known_error": "In our tests on over 100 crystals, our DFT code's and VASP's mean charges of an element differed by 0.01 e in the median, and by about 0.3 e at most, in perchlorates, where our DFT code's match a calculation with all the electrons."}, "notes": ["Sites are numbered by element in the order of the structure's list, and are given only where an element's atoms differ by 0.05 e or more.", "A Bader charge is not an oxidation state: in a salt it's usually smaller, and in an alloy it also counts how the atoms share the space.", "Our own script averages the atoms' charges, and gives any maximum of the density on a bond between two like atoms of a non-metal or metalloid to those atoms.", "Electrons between the atoms, as in an electride, count as an atom's unless the density has a maximum there.", "The values leave out spin–orbit coupling."], "caution": "The crystal's structure or ground state is in some doubt; see the notes after the results.", "structure": {"cell": {"a": 8.659, "b": 7.469, "c": 8.727}, "sites": [["Au", "2a", 0, 0, 0], ["Au", "2a", 0, 0, 0.4882], ["Au", "4c", 0.2295, 0, 0.2466], ["Au", "4c", 0.2616, 0, 0.7187], ["Au", "4d", 0, 0.2324, 0.743], ["Au", "4e", 0.5, 0.213, 0.2129], ["Au", "8f", 0.2649, 0.2282, 0.979], ["In", "2b", 0.5, 0, 0.4846], ["Al", "2b", 0.5, 0, 0.9346]], "relaxed_in": "r²SCAN", "starting_structure": "a calculated one from the Alexandria database"}, "values": {"mean_charges_e": {"Au": -0.2, "In": 0.98, "Al": 1.82}, "charges_of_unlike_sites_e": {"Au1": -0.04, "Au2": -0.05, "Au3": -0.05, "Au4": -0.24, "Au5": -0.03, "Au6": -0.39, "Au7": -0.32}, "mean_basin_volumes_Å3": {"Au": 18.6, "In": 14.6, "Al": 7.4}}, "ground_state": {"method": "r²SCAN", "program": "our DFT code", "energy_above_hull_meV_per_atom": 31, "magnetic_order": "none"}, "notes_on_the_results": {"notes": ["The remaining notes are on the crystal's structure and ground state.", "The crystal's relaxation moved far from the starting structure.", "Started from a learned potential's guess instead, DFT relaxes the crystal into another form, with space group P4/mmm and 17.56 Å³ per atom, which is 5 meV per atom lower, and which the energy above the hull doesn't count."]}, "run_times": {"this_property": ["Our DFT code, r²SCAN single point with Bader charges (16 atoms, 810 k-points): 98 s on 16 vCPUs (Intel Xeon)."]}}